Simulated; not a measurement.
{"formula": "CuI", "space_group": "P6_3mc", "property": "Pockels effect", "method": {"name": "r²SCAN perturbation theory for χ⁽²⁾, the Raman tensors and the Born charges, and r²SCAN+rVV10 finite displacements for the vibrations at Γ, in a clamped cell at 0 K and at low optical frequency", "program": "The DFT code, with our own scripts for combining those by Veithen, Gonze and Ghosez's formula", "known_error": "In our tests on ten bulk crystals with gaps over 1.5 eV in r²SCAN, a main entry was typically 16% from the measured one and 0.6 to 1.3 times it, but three or four times off against films of AlN and GaN, and other entries were rougher."}, "notes": ["r is in Voigt's notation, with x along a and z along c. Symmetry gives the entries that aren't listed, and all change sign in the inverted crystal.", "Each largest value is over all polarisations of the light and directions of the field. The field's sense, which isn't given, is the one that makes r positive, and its parts' signs follow that.", "A field E changes the refractive index n by −n³rE/2.", "Copper's filled 3d levels lie too high in r²SCAN, which often makes the gap far too narrow, so the electrons' response may be several times too large.", "The values leave out spin–orbit coupling.", "The remaining notes are on the crystal's structure and ground state.", "r²SCAN binds monovalent Cu in halides too weakly against divalent Cu and the metal, by 0.3 to 0.5 eV for each Cu atom in our tests against measurement. So it makes the real CuCl, CuBr and CuI unstable, and halides with less Cu too stable.", "r²SCAN+rVV10 puts Cu's and Ag's filled d levels too high, so such a compound's gap is typically 1 to 2 eV too narrow, and can close.", "With spin–orbit coupling a gap in r²SCAN+rVV10 is usually too narrow, so it needn't be nearer the real one than the gap without."], "caution": "The crystal's structure or ground state is in some doubt; see the notes after the results.", "values": {"largest_r_pm_per_V": 1.24, "largest_n3r_pm_per_V": 17.2, "largest_n3r_over_the_permittivity_along_the_field_pm_per_V": 2.52, "of_the_largest_r": {"light_polarised": "along c", "field": "along c", "electrons_part_pm_per_V": -0.16, "ions_part_pm_per_V": 1.4, "clamped_permittivity_along_the_field": 6.83, "vibrations_that_give_most": [{"frequency_cm-1": 143, "part_pm_per_V": 1.4, "kinetic_energy": "67% on Cu and 33% on I"}]}, "r_pm_per_V": {"r33": -1.24, "r13": 0.44, "r51": 0.38}, "electrons_parts_pm_per_V": {"r33": 0.16, "r13": -0.39, "r51": -0.38}, "ions_parts_pm_per_V": {"r33": -1.4, "r13": 0.83, "r51": 0.76}, "refractive_indices_for_light_polarised": {"across c": 2.373, "along c": 2.403}}, "measured": ["Measured on CuI (phase not stated): refractive index 2.346 (at 589 nm, cubic form).", "Measured on CuI (F-43m): refractive index 2.346 (at 589 nm, 298 K).", "Measured on CuI (F-43m): refractive index 2.346 (at 589.3 nm).", "Measured on CuI (marshite, F-43m): refractive index 2.345 (at 589 nm).", "Measured on CuI (marshite, F-43m): refractive index 2.346 (at 589 nm, natural crystal)."], "structure": {"cell": {"a": 4.212, "c": 6.958}, "sites": [["Cu", "2b", "1/3", "2/3", 0], ["I", "2b", "1/3", "2/3", 0.3711]], "relaxed_in": "r²SCAN+rVV10", "starting_structure": "a calculated one from the Materials Project"}, "ground_state": {"method": "r²SCAN+rVV10", "program": "dft", "energy_above_hull_meV_per_atom": 28, "magnetic_order": "none"}, "notes_on_the_results": {"notes": ["The electrons' response keeps r²SCAN's own gap, which is about 1.8 eV on its k-mesh, though a mesh can miss the band edges. The cell is clamped, as above its acoustic resonances, so the part that a piezoelectric strain adds is left out.", "The product n³r is largest for about the same light and field as r.", "The ratio of n³r to the clamped permittivity along the field is largest for about the same light and field as r.", "The remaining notes are on the crystal's structure and ground state.", "Another structure of this formula, one from the Materials Project in space group P3m1, lies 14 meV per atom below the crystal."]}, "run_times": {"this_property": ["r²SCAN DFPT Raman tensors and χ⁽²⁾ with their ground state (4 atoms, 144 k-points, 486-point k-mesh for the density and further k-points of its own for the field's response): 2.1 min on 16 vCPUs (Intel Xeon).", "r²SCAN+rVV10 finite-difference Γ-point phonons with their ground state (4 atoms, 196 k-points): 32 s on 4 vCPUs (AMD EPYC).", "r²SCAN DFPT permittivity and Born charges with their ground state (4 atoms, 196 k-points, further k-points of its own for the field's response): 34 s on 4 vCPUs (AMD EPYC).", "Together these used 39 vCPU-minutes."]}}